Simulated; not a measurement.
{"formula": "C8H24AlGe2P", "space_group": "P-1", "property": "orbital make-up of the electronic states", "method": {"name": "r²SCAN+rVV10, with Löwdin's projections of the states", "program": "our DFT code", "known_error": "In our tests on 61 crystals, our DFT code and VASP agreed within 0.05 eV on a centre and 1 point on a share nine times in ten, but another choice of orbitals often changes a share by 10 to 60% of itself, and typically moves a centre by 0.1 eV, or by 0.3 for an early metal's d and 0.7 for a metal's p."}, "notes": ["Our DFT code projects the states on free atoms' orbitals, made orthogonal by Löwdin's method, and our own script averages over energy, so counts and shares are approximate.", "A shell's centre is the mean energy of the middle 80% of its filled states, over all its element's atoms, and its marks are the means around their 10% and 90% points. Its count includes its share of the bonds, so a formally empty shell has one too.", "Energies are from the valence-band top, and states are counted down to −12 eV, or −17 for Al 3p, Ge 4s, Ge 4p, C 2p and P 3p. A shell may have gaps between its marks, so its centre is a mean and needn't be a level. Weight in a distant band can pull a mark far out, and the centre too.", "The shares of the highest filled and the lowest empty state are means over any states that are degenerate with them. Those within 0.3 eV can differ, since a flatter band nearby can outweigh that state.", "The rest of the states lies in shells that aren't named, such as most elements' outer s, or in no orbital, as between the atoms.", "The remaining notes are on the crystal's structure and ground state.", "In a crystal of molecules, the gap in r²SCAN+rVV10 was typically 35 to 45% narrower than by G₀W₀ in our tests."], "structure": {"cell": {"a": 9.038, "b": 9.502, "c": 9.503, "alpha": 78.67, "beta": 78.74, "gamma": 64.3}, "sites": [["Al", "2i", 0.0279, 0.1379, 0.0754], ["Ge", "2i", 0.1851, 0.1421, 0.6617], ["Ge", "2i", 0.2716, 0.6907, 0.2328], ["C", "2i", 0.117, 0.18, 0.4701], ["C", "2i", 0.1545, 0.686, 0.8341], ["C", "2i", 0.2234, 0.3213, 0.6892], ["C", "2i", 0.2536, 0.125, 0.0678], ["C", "2i", 0.2573, 0.4872, 0.28], ["C", "2i", 0.3236, 0.7429, 0.4009], ["C", "2i", 0.3861, 0.9488, 0.6815], ["C", "2i", 0.4463, 0.6844, 0.0747], ["P", "2i", 0.0227, 0.8809, 0.1624], ["H", "2i", -0.0098, 0.7076, 0.542], ["H", "2i", 0.1074, 0.4261, 0.6965], ["H", "2i", 0.0852, 0.0871, 0.4522], ["H", "2i", 0.1265, 0.6763, 0.7304], ["H", "2i", 0.1692, 0.575, 0.9033], ["H", "2i", 0.1673, 0.487, 0.3749], ["H", "2i", 0.217, 0.1865, 0.3871], ["H", "2i", 0.2789, 0.2966, 0.7882], ["H", "2i", 0.2492, 0.2438, 0.0564], ["H", "2i", 0.2207, 0.7704, 0.4875], ["H", "2i", 0.2214, 0.4593, 0.1895], ["H", "2i", 0.3071, 0.0623, 0.1679], ["H", "2i", 0.2743, 0.6931, 0.8142], ["H", "2i", 0.307, 0.3448, 0.5977], ["H", "2i", 0.3564, 0.8435, 0.3688], ["H", "2i", 0.342, 0.067, -0.0212], ["H", "2i", 0.3795, 0.8574, 0.6325], ["H", "2i", 0.3781, 0.3952, 0.3034], ["H", "2i", 0.404, 0.9066, 0.7948], ["H", "2i", 0.4242, 0.655, 0.9779], ["H", "2i", 0.4366, 0.4055, 0.892], ["H", "2i", 0.43, 0.642, 0.4419], ["H", "2i", 0.455, 0.7977, 0.0505], ["H", "2i", 0.4923, -0.0276, 0.6264]], "relaxed_in": "r²SCAN+rVV10", "starting_structure": "a calculated one from the Materials Project"}, "values": {"filled_shells": {"Al 3p": {"electrons_per_atom": 1.5, "centre_eV": null, "lower_mark_eV": null, "upper_mark_eV": -0.4}, "Ge 4s": {"electrons_per_atom": 1.1, "centre_eV": -8.66, "lower_mark_eV": -13.4, "upper_mark_eV": -6.2}, "Ge 4p": {"electrons_per_atom": 2.1, "centre_eV": null, "lower_mark_eV": null, "upper_mark_eV": -1.3}, "C 2p": {"electrons_per_atom": 3.6, "centre_eV": -3.92, "lower_mark_eV": -5.7, "upper_mark_eV": -1.5}, "P 3p": {"electrons_per_atom": 3.9, "centre_eV": -1.69, "lower_mark_eV": -5.6, "upper_mark_eV": -0.2}, "H 1s": {"electrons_per_atom": 0.6, "centre_eV": -4.67, "lower_mark_eV": -9.0, "upper_mark_eV": -3.0}}, "shares_within_0.3_eV_of_the_valence_band_top_percent": {"P 3p": 47, "C 2p": 33, "Al 3p": 10, "H 1s": 4, "the rest": 5}, "shares_within_0.3_eV_of_the_conduction_band_bottom_percent": {"Al 3p": 19, "Ge 4p": 17, "Ge 4s": 13, "P 3p": 13, "C 2p": 11, "H 1s": 4, "the rest": 22}, "shares_of_the_highest_filled_state_percent": {"P 3p": 46, "C 2p": 35, "Al 3p": 11, "H 1s": 4, "the rest": 4}, "shares_of_the_lowest_empty_state_percent": {"Al 3p": 20, "Ge 4p": 16, "Ge 4s": 15, "P 3p": 12, "C 2p": 12, "H 1s": 4, "the rest": 23}}, "ground_state": {"method": "r²SCAN+rVV10", "program": "our DFT code", "energy_above_hull_meV_per_atom": 81, "magnetic_order": "none"}, "notes_on_the_results": {"notes": ["Part of Al 3p lies far down, among the s bands, which pull its lower mark down to −11.1 eV, and can pull its centre too, which comes out at −3.45 eV, so neither is given as a value.", "Part of Ge 4p lies far down, among the s bands, which pull its lower mark down to −11.8 eV, and can pull its centre too, which comes out at −3.96 eV, so neither is given as a value."]}, "run_times": {"this_property": ["Our DFT code, r²SCAN+rVV10 single point with density of states (72 atoms, 3×3×3 k-mesh, 294-point k-mesh for the density of states): 3.6 min on 16 vCPUs (Intel Xeon)."]}}